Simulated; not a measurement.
{"material": "amorphous Si₂₀Ge₈Te₇₂", "family": "chalcogenide glasses", "design": {"Ge": 8, "As": 0, "Sb": 0, "Si": 20, "Ga": 0, "chalcogens": {"Te": 100}}, "nominal_atomic_percent": {"Si": 20, "Ge": 8, "Te": 72.0}, "method": "A learned potential (a NEP fitted to r²SCAN-D3) cooled 16 melts of about 400 atoms from 1400 K at 0.5 K/ps in LAMMPS. The melts were cooled under 0.1 GPa, which was then released. The densities and neighbours are the potential's, at 300 K, over the 16 that stayed amorphous. The mean coordination counts an atom's neighbours, which lie within 1.18 times the sum of the covalent radii. The neighbours are counted in the same way. The rest are means over small cells, which the potential quenched faster. r²SCAN-D3 in the DFT code relaxed the atoms without spin, in a cell whose volume the potential had set, and HSE06 was run on the result. A gap lies between a cell's highest filled and lowest empty levels at Γ. The gap without tail states leaves about four orbitals per hundred atoms out of each band. The formation energy is from the elements' crystals, with no correction. The quench is many orders of magnitude faster than any real melt's, and the glass has no hydrogen or pores, so a deposited film may be denser or lighter. This composition may crystallise or unmix when it is really melted. In tests r²SCAN-D3 lowered the potential's resting cells by 20 to 75 meV/atom, so the potential's structures are approximate.", "check_against_measurements": {"summary": "This method's density was compared with 44 bulk chalcogenide glasses. It was 5% low on average and 12% low at worst, and a change between any two was off by 4.4% (root mean square). Between like glasses of one series it did no better than keeping the volume of an atom constant. The error follows the composition, for a reason that is unchecked. Ge–As–Se glasses with at most 25% Ge and at least 60% Se were 6 to 10% too light and GeS₂ 12%, while selenides with 33 to 40% Ge were within 2%, glasses with Ga within about 3%, and tellurides 0 to 5% too light. The number density is the same quantity over the known mean mass, so it has the same errors. No deposited film was compared, and nor was any gap, formation energy or coordination number.", "properties": {"density": {"bar": "met", "least_change_taken_as_resolved": "13%"}, "number density": {"bar": "met", "least_change_taken_as_resolved": "13%"}}}, "density_g_per_cm3": {"mean": 4.692, "standard_error": 0.008}, "atoms_per_nm3": {"mean": 27.355, "standard_error": 0.049}, "mean_coordination": {"mean": 2.615, "standard_error": 0.004}, "formation_energy_ev_per_atom": {"mean": 0.04, "standard_error": 0.004}, "r2scan_gap_ev": {"mean": 0.476, "standard_error": 0.104}, "r2scan_gap_without_tail_states_ev": {"mean": 1.125, "standard_error": 0.042}, "hse06_gap_ev": {"mean": 0.725, "standard_error": 0.142}, "hse06_gap_without_tail_states_ev": {"mean": 1.499, "standard_error": 0.049}, "each_glass_density_g_per_cm3": [4.742, 4.664, 4.69, 4.75, 4.695, 4.658, 4.705, 4.723, 4.635, 4.726, 4.706, 4.659, 4.674, 4.721, 4.667, 4.662], "neighbours": {"Ge": {"Ge": {"number": 0.148, "distance_angstrom": 2.533}, "Si": {"number": 0.123, "distance_angstrom": 2.426}, "Te": {"number": 3.584, "distance_angstrom": 2.667}}, "Si": {"Ge": {"number": 0.049, "distance_angstrom": 2.426}, "Si": {"number": 0.303, "distance_angstrom": 2.361}, "Te": {"number": 3.648, "distance_angstrom": 2.538}}, "Te": {"Ge": {"number": 0.398, "distance_angstrom": 2.667}, "Si": {"number": 1.013, "distance_angstrom": 2.538}, "Te": {"number": 0.681, "distance_angstrom": 2.855}}}, "small_cells": {"asked": 6, "relaxed": 6, "with_hse06": 6, "whose_relaxation_ended_early": 0, "with_crystalline_order": 0}, "run_times": ["a learned potential's quench at 0.5 K/ps in LAMMPS, 4 melts to a run, 4 runs (400 atoms): 3,662 to 5,828 s each on 4 vCPUs (AMD EPYC, Intel Xeon).", "a learned potential's quench of 6 small cells in LAMMPS (79 atoms): 220 s on 4 vCPUs (AMD EPYC).", "r²SCAN-D3 relaxation, 6 runs (79 to 81 atoms): 145 to 619 s each on 16 vCPUs (AMD EPYC, Intel Xeon).", "r²SCAN-D3 single point, 6 runs (79 to 81 atoms): 13 to 32 s each on 16 vCPUs (AMD EPYC, Intel Xeon).", "HSE06 single point, 6 runs (79 to 81 atoms): 28 to 54 s each on 16 vCPUs (AMD EPYC, Intel Xeon)."]}